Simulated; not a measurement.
{"formula": "BaTiO3", "space_group": "Amm2", "property": "relaxed structure and formation energy", "method": {"name": "r²SCAN", "program": "dft", "known_error": "On oxides and halides in our tests, it missed measured formation enthalpies by 0.07 eV per atom and volumes by 1% on average. Its competing phases and elements may have used one too. Put on one zero, their energies agreed within 0.13 meV per atom in nine of ten, but about one magnetic run in fifty ended in another state."}, "notes": ["A learned potential took the relaxation's first steps, and DFT finished it. No distortion of lower symmetry was looked for, except any that an order of spins or orbitals brings, so the crystal may be unstable against one.", "The hull is built from a list of measured and predicted phases of these elements, in the same method. Most of those were relaxed by a learned potential and then loosely by DFT, which in a few left the potential's cell as it was.", "In our tests the cohesive energies of 22 transition metals missed by 0.4 eV per atom on average, and a compound carries its elements' errors in proportion.", "A label such as O1 counts that element's sites, in the structure's order.", "The formation energy is relative to bcc Ba, ω-Ti (lower in r²SCAN than its usual form) and O₂ molecules.", "The gap in r²SCAN is typically 20 to 30% too narrow, by our tests."], "structure": {"cell": {"a": 3.963, "b": 5.716, "c": 5.749}, "sites": [["Ba", "2a", 0, 0, 0], ["Ti", "2b", 0.5, 0, 0.4844], ["O", "2a", 0, 0, 0.5181], ["O", "4e", 0.5, 0.243, 0.2713]], "relaxed_in": "r²SCAN", "before_relaxation": {"source": "a measured one from the Crystallography Open Database", "space_group": "Amm2", "cell": {"a": 3.983, "b": 5.675, "c": 5.695}, "sites": [["Ba", "2a", 0, 0, 0], ["Ti", "2b", 0.5, 0, 0.483], ["O", "2a", 0, 0, 0.511], ["O", "4e", 0.5, 0.2439, 0.2516]]}}, "values": {"formation_energy_eV_per_atom": -3.408, "energy_above_hull_meV_per_atom": 0, "cohesive_energy_eV_per_atom": 6.46, "band_gap_eV": 2.66, "gap_is_direct": false, "least_direct_gap_eV": 3.1, "density_g_per_cm3": 5.95, "volume_Å3_per_atom": 13.02, "magnetic_order": "none", "dimensions_of_bonding": 3, "is_polar": true, "nearest_neighbours_Å": {"Ti–O": 1.85, "Ba–O": 2.77}, "neighbours": {"Ba": "12 O at 2.77 to 2.98 Å [BaO₁₂ cuboctahedron]", "Ti": "6 O (2 at 1.85, 2 at 1.99 and 2 at 2.21 Å) [TiO₆ octahedron, uneven bonds, angles 83 to 97°]", "O1": "2 Ti at 1.99 Å (169° apart) and 4 Ba (1 at 2.77, 2 at 2.86 and 1 at 2.98 Å)", "O2": "2 Ti at 1.85 and 2.21 Å (173° apart) and 4 Ba (2 at 2.80 and 2 at 2.88 Å)"}, "shortest_distances_of_other_pairs_Å": {"Ba–Ti": 3.42, "Ba–Ba": 3.96, "Ti–Ti": 3.96}, "lowest_mixture_of_other_formulas": [{"formula": "Ba4Ti3O10", "space_group": "Fmm2", "share_of_atoms": 0.68, "formation_energy_eV_per_atom": -3.355, "structure_is_from": "the Materials Project"}, {"formula": "BaTi2O5", "space_group": "Pnma", "share_of_atoms": 0.32, "formation_energy_eV_per_atom": -3.394, "structure_is_from": "the Materials Project"}], "energy_above_that_mixture_meV_per_atom": -40}, "measured": ["Measured at 190 K: a = 3.983 Å, b = 5.675 Å and c = 5.695 Å (Kwei et al., The Journal of Physical Chemistry, 1993; COD 9014492). The relaxed volume is 1.2% larger. In the measured cell, the relaxed fractional coordinates put every atom within 0.06 Å of its measured place.", "The measured bulk modulus is 116 GPa, with its pressure derivative fixed at 4, at 225 K, by neutron diffraction under pressure, on a powder (Bull et al., 2021).", "The measured highest zone-centre phonon that isn't an LO mode is 532 cm⁻¹ (quoted by Mahmoud et al., Physical Review B, 2014).", "Measured on BaTiO3 (P4mm): band gap 3.23 eV.", "Measured on BaTiO3 (perovskite): band gap 3.2 eV (approximate, undoped).", "Measured on BaTiO3 (perovskite, P4mm): band gap 3.3 eV (approximate).", "Measured on BaTiO3 (phase not stated): density 6.02 g/cm³ (with 0.45 wt% Fe2O3).", "Measured on BaTiO3 (phase II): density 6.02 g/cm³ (calculated density, as from X-ray cell).", "Measured on BaTiO3 (P4mm): density 6.02 g/cm³ (300 K).", "Measured on BaTiO3 (P4mm): formation enthalpy -1659.8 kJ/mol (298 K).", "Measured on BaTiO3 (P4mm): formation enthalpy -394.8 kcal/mol.", "Measured on BaTiO3 (tetragonal, P4mm): smallest direct gap 3.13 eV (single crystal, 298 K, from k^2 extrapolation, optical absorption edge).", "Measured on BaTiO3 (tetragonal, P4mm): smallest direct gap 3.05 eV (single crystal, 298 K, from k^2 extrapolation, optical absorption edge).", "Measured: volume 12.87 Å³/atom (diffraction).", "Measured: volume 12.85 Å³/atom (diffraction)."], "notes_on_the_results": {"notes": ["Through its 12 O, Ba shares faces with 6 Ba and 8 Ti, and corners with 12 Ba. Through its 6 O, Ti shares faces with 8 Ba, and corners with 6 Ti (Ti–O–Ti 169 to 173°).", "The BaTi₂O₅ in the mixture lies 4 meV per atom below a measured form, which is in space group C2 (COD 2013673).", "Another structure of this formula, a measured one (COD 9016624) in space group R3m, is level with the crystal, and has nearly the same volume.", "The relaxed crystal is itself among the listed phases, one from the Materials Project, and the Materials Project or the COD lists a sample in its space group.", "No moments survive from a start with parallel spins.", "The band gap is indirect, from the zone-boundary point k = (0.5, 0, 1) to Γ. The least direct gap lies at Γ. Here k is in the reciprocal axes of the conventional cell."]}, "run_times": {"relaxation_and_ground_state": ["r²SCAN single point (5 atoms, 128 k-points, spin-polarised): 9 s on 4 vCPUs (AMD EPYC).", "r²SCAN relaxation, 2 runs (5 atoms): 6 s (128 k-points, 6 steps) and 11 s (600 k-points, 2 steps) on 4 vCPUs (AMD EPYC).", "r²SCAN single point with band energies, 2 runs (5 atoms, 128 k-points): 6 s (bands at 18 k-points) and 9 s (bands at 154 k-points) on 4 vCPUs (AMD EPYC).", "Together these used 2.7 vCPU-minutes."]}}